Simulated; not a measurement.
{"formula": "Ba5Bi2O10", "space_group": "Cc", "property": "Seebeck coefficient against doping and temperature", "of": {"carriers": "holes"}, "method": {"name": "Boltzmann equation at a constant relaxation time, on r²SCAN's bands with spin–orbit coupling", "program": "The DFT code and BoltzTraP2 26.3.1", "known_error": "In our only tests with gaps over 1 eV in r²SCAN, on three oxides and TiCoSb, whose gaps reach 2.2 eV, it fell short of all 14 measured coefficients, typically by a third. Our checks add no k-points between the lines that a note describes, so a value can occasionally be off by several times what they show, above all where many bands cross near an edge, as in a supercell."}, "notes": ["Each mass is that of one parabolic band with as many holes and the same conductivity or Seebeck coefficient.", "The values without an axis are for grains of all orientations side by side. In so low a symmetry the axes are the conductivity's principal ones, which are found anew at each doping and temperature.", "While one sign of carrier conducts, the coefficient depends on how the relaxation time changes with energy, and not on its length. The second set of values has scattering in proportion to the density of states, which in doped crystals missed measurements by more, nearly always falling short, and sometimes had the wrong sign.", "Doping only moves the Fermi level in the static crystal's bands, which is crude at 10²¹ per cm³. Phonon drag and polarons are left out, and whether the crystal can be so doped or so heated isn't calculated.", "The remaining notes are on the crystal's structure and ground state.", "The gap in r²SCAN is typically 20 to 30% too narrow, by our tests."], "caution": "Some of these results are doubtful; see the notes after them.", "values": {"net_doping_per_cm3": [1e+18, 1e+19, 1e+20, 1e+21], "seebeck_coefficient_microvolt_per_K": {"300 K": [765, 567, 368, 165], "600 K": [840, 641, 443, 249], "900 K": [868, 671, 473, 275]}, "seebeck_coefficient_with_scattering_by_density_of_states_microvolt_per_K": {"300 K": [776, 578, 379, 181], "600 K": [868, 669, 471, 278], "900 K": [814, 691, 494, 294]}, "seebeck_coefficient_by_axis_microvolt_per_K": {"best conducting": {"300 K": [null, null, null, null], "600 K": [815, 616, 419, 240], "900 K": [892, 695, 497, 303]}, "second": {"300 K": [796, 597, 398, 196], "600 K": [863, 665, 466, 269], "900 K": [873, 676, 478, 277]}, "third": {"300 K": [787, 589, 390, 190], "600 K": [859, 660, 460, 240], "900 K": [null, null, null, null]}}, "conductivity_over_relaxation_time_1e18_per_ohm_m_s": {"300 K": [0.00063, 0.0063, 0.062, 0.54], "600 K": [0.00044, 0.0044, 0.043, 0.41], "900 K": [0.0004, 0.004, 0.04, 0.39]}, "conductivity_over_relaxation_time_by_axis_1e18_per_ohm_m_s": {"best conducting": {"300 K": [null, null, null, null], "600 K": [0.0006, 0.006, 0.059, 0.55], "900 K": [0.00056, 0.0056, 0.056, 0.56]}, "second": {"300 K": [0.00043, 0.0043, 0.042, 0.39], "600 K": [0.00038, 0.0038, 0.038, 0.37], "900 K": [0.00037, 0.0037, 0.037, 0.37]}, "third": {"300 K": [0.00036, 0.0036, 0.035, 0.32], "600 K": [0.00033, 0.0033, 0.033, 0.31], "900 K": [null, null, null, null]}}, "fermi_level_below_the_valence_band_top_eV": {"300 K": [-0.2, -0.14, -0.08, -0.01], "600 K": [-0.43, -0.31, -0.19, -0.06], "900 K": [-0.66, -0.49, -0.31, -0.12]}, "conductivity_mass_in_electron_masses": {"300 K": [45, 45, 46, 52], "600 K": [65, 65, 65, 69], "900 K": [71, 71, 71, 72]}, "seebeck_mass_in_electron_masses": {"300 K": [8.2, 8.2, 8.1, 7.0], "600 K": [7.3, 7.3, 7.3, 7.2], "900 K": [6.1, 6.1, 6.1, 6.0]}, "highest_power_factor_over_relaxation_time_1e10_W_per_m_K2_s": {"300 K": 1.5, "600 K": 2.5, "900 K": 2.9}, "doping_at_that_power_factor_per_cm3": {"300 K": 7e+20, "600 K": 1e+21, "900 K": 1e+21}, "seebeck_coefficient_at_that_power_factor_microvolt_per_K": {"300 K": 203, "600 K": 249, "900 K": 275}, "gap_of_these_bands_eV": 1.89}, "structure": {"cell": {"a": 6.254, "b": 10.869, "c": 18.474, "beta": 88.55}, "sites": [["Ba", "4a", 0, 0.0088, 0], ["Ba", "4a", 0.0223, 0.0145, 0.7442], ["Ba", "4a", 0.0226, 0.3175, 0.8951], ["Ba", "4a", 0.0475, 0.3409, 0.3507], ["Ba", "4a", 0.505, 0.1685, 0.6235], ["Bi", "4a", 0.0241, 0.3473, 0.7042], ["Bi", "4a", 0.4951, 0.1716, 0.0416], ["O", "4a", 0.0899, 0.4811, 0.2439], ["O", "4a", 0.182, 0.2136, 0.4779], ["O", "4a", 0.2532, 0.3829, 0.6112], ["O", "4a", 0.2119, 0.2353, 0.0032], ["O", "4a", 0.2562, 0.2541, 0.7586], ["O", "4a", 0.2699, 0.1843, 0.2745], ["O", "4a", 0.3157, 0.067, 0.1256], ["O", "4a", 0.4463, 0.4184, 0.3729], ["O", "4a", 0.5182, 0.0174, 0.9781], ["O", "4a", 0.4655, 0.3077, 0.132]], "relaxed_in": "r²SCAN", "starting_structure": "a guess, made by putting other elements into another crystal's structure, and relaxing or resizing it with learned potentials"}, "ground_state": {"method": "r²SCAN", "program": "dft", "energy_above_hull_meV_per_atom": 5, "magnetic_order": "none"}, "notes_on_the_results": {"notes": ["The holes are so heavy that they may hop rather than move in bands, which the calculation assumes.", "The bands have a gap of 1.89 eV, against a gap of 1.87 eV without spin–orbit coupling.", "The sums count the calculated bands' states within 1.2 eV of the band edges, with BoltzTraP2's limit on the Fermi function's argument (fd._FD_XMAX) set to 60. For the second set, our script finds the mean squared velocity at each energy in bins of 0.005 meV, on up to eight randomly shifted k-meshes.", "BoltzTraP2 interpolated the bands from 484 k-points that symmetry leaves distinct, and misses further points near the edges by about 1 meV. The crystal's lattice planes lie up to 18.5 Å apart, so each k-point near a band edge was put on a line of 16 across the zone, at right angles to those planes. As a check, the sums were repeated with lines of half as many, and with a Fourier series that is smoother from one line to the next, each time with other random shifts. That changes the given tables of Seebeck coefficients and conductivities by 5% or less, with a coefficient's size taken as at least 86 μV/K and at most 500. Any that it changes by over 5%, or doesn't give, is null, as is an axis's coefficient wherever its conductivity is. So is any mass or power factor that rests on one, or itself changes by over 10%, or whose best doping isn't settled.", "At 900 K and light doping, the undoped crystal's own electrons and holes shrink the second set's values. Those values then hang on the gap.", "The highest power factor is sought among the dopings of 10¹⁷ to 10²¹ per cm³ that give the coefficient the carriers' own sign, and leave the Fermi level within 0.5 eV of the gap. At 600 and 900 K it is still rising at one of those limits.", "The remaining notes are on the crystal's structure and ground state.", "The crystal's relaxation moved far from the starting structure."]}, "run_times": {"this_property": ["r²SCAN+SOC single point with band energies, 2 runs (34 atoms, 16 k-points): 1.9 min (bands at 24 k-points) and 2.1 min (bands at 52 k-points) on 16 vCPUs.", "r²SCAN+SOC single point with band energies, 4 runs (34 atoms, 16 k-points): from 4.6 min (bands at 114 k-points) to 23 min (bands at 113 k-points) on 16 vCPUs (Intel Xeon), summing to 44 min.", "BoltzTraP2, band interpolation and Boltzmann transport, 3 runs (34 atoms, 42 bands): from 29 s (244 irreducible k-points) to 78 s (484 irreducible k-points) on 4 vCPUs, summing to 3.0 min.", "Together these used 13 vCPU-hours."]}}